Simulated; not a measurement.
{"formula": "NpCCl", "space_group": "C2/m", "property": "orbital make-up of the electronic states", "method": {"name": "r²SCAN+rVV10, with Löwdin's projections of the states", "program": "our DFT code", "known_error": "In our tests on 61 crystals, our DFT code and VASP agreed within 0.05 eV on a centre and 1 point on a share nine times in ten, but another choice of orbitals often changes a share by 10 to 60% of itself, and typically moves a centre by 0.1 eV, or by 0.3 for an early metal's d and 0.7 for a metal's p."}, "notes": ["Our DFT code projects the states on free atoms' orbitals, made orthogonal by Löwdin's method, and our own script averages over energy, so counts and shares are approximate.", "A shell's centre is the mean energy of the middle 80% of its filled states, over all its element's atoms, and its marks are the means around their 10% and 90% points. Its count includes its share of the bonds, so a formally empty shell has one too.", "Energies are from the valence-band top, and states are counted down to −12 eV, or −17 for Np 6d, C 2p and Cl 3p. A shell may have gaps between its marks, so its centre is a mean and needn't be a level. Weight in a distant band can pull a mark far out, and the centre too.", "In reality the 5f states of Np are much changed by spin–orbit coupling and by correlation, which are left out, so their figures are only a rough guide.", "The shares of the highest filled and the lowest empty state are means over any states that are degenerate with them. Those within 0.3 eV can differ, since a flatter band nearby can outweigh that state.", "The rest of the states lies in shells that aren't named, such as most elements' outer s, or in no orbital, as between the atoms. Most metals' empty p shells aren't projected on, so their neighbours' counts and shares take in part of that weight.", "The d shell of Np is wide enough to take in part of the neighbours' states, so its weight in the filled states can be too high.", "The remaining notes are on the crystal's structure and ground state.", "A partly filled 5f shell has several states in r²SCAN, and a calculation can end in one that is up to 0.1 eV per atom above the lowest, with another gap and another ranking of the magnetic orders.", "The ground state's moments on neptunium are the spins alone, without the orbital moments that spin–orbit coupling brings. The real moments on neptunium, and their order, may be quite different, or they may vanish.", "r²SCAN puts the filled 5f levels of neptunium too high and the empty ones too low, so the real gap may be much wider than r²SCAN's.", "With spin–orbit coupling a gap in r²SCAN+rVV10 is usually too narrow, so it needn't be nearer the real one than the gap without.", "r²SCAN+rVV10 can choose the wrong magnetic order, or give one to a crystal that really has none."], "caution": "The crystal's structure or ground state is in some doubt; see the notes after the results.", "values": {"filled_shells": {"Np 6d": {"electrons_per_atom": 2.0, "centre_eV": null, "lower_mark_eV": null, "upper_mark_eV": -0.5}, "Np 5f": {"electrons_per_atom": 4.1, "centre_eV": -0.53, "lower_mark_eV": -2.1, "upper_mark_eV": -0.2}, "C 2p": {"electrons_per_atom": 2.9, "centre_eV": null, "lower_mark_eV": null, "upper_mark_eV": -1.2}, "Cl 3p": {"electrons_per_atom": 5.3, "centre_eV": -4.62, "lower_mark_eV": -5.5, "upper_mark_eV": -3.6}}, "shares_within_0.3_eV_of_the_valence_band_top_percent": {"Np 5f": 79, "Np 6d": 13, "C 2p": 5, "Cl 3p": 2, "the rest": 1}, "shares_within_0.3_eV_of_the_conduction_band_bottom_percent": {"Np 5f": 41, "Np 6d": 39, "C 2p": 17, "Cl 3p": 2, "the rest": 1}, "shares_of_the_highest_filled_state_percent": {"Np 6d": 47, "Np 5f": 44, "Cl 3p": 4, "C 2p": 3, "the rest": 2}, "shares_of_the_lowest_empty_state_percent": {"Np 5f": 45, "Np 6d": 32, "C 2p": 22, "Cl 3p": 1, "the rest": 1}}, "structure": {"cell": {"a": 7.268, "b": 3.701, "c": 9.187, "beta": 93.53}, "sites": [["Np", "4i", 0.1501, 0, 0.1551], ["C", "4i", 0.419, 0, 0.0331], ["Cl", "4i", 0.1651, 0, 0.6546]], "relaxed_in": "r²SCAN+rVV10", "starting_structure": "a calculated one from the Alexandria database"}, "ground_state": {"method": "r²SCAN+rVV10", "program": "our DFT code", "energy_above_hull_meV_per_atom": 0, "magnetic_order": "antiferromagnetic", "kind_of_order_is_decided_in_this_method": false}, "notes_on_the_results": {"notes": ["Part of Np 6d lies far down, among the s bands, which pull its lower mark down to −11.7 eV, and can pull its centre too, which comes out at −4.09 eV, so neither is given as a value.", "Part of C 2p lies far down, among the s bands, which pull its lower mark down to −9.0 eV, and can pull its centre too, which comes out at −3.97 eV, so neither is given as a value.", "The remaining notes are on the crystal's structure and ground state.", "Its orders lie further apart than couplings of spins could put them, mostly by their fillings of the 5f orbitals, so the order is in doubt."]}, "run_times": {"this_property": ["Our DFT code, r²SCAN+rVV10 single point with density of states (12 atoms, 128 k-points, 720-point k-mesh for the density of states, spin-polarised): 89 s on 16 vCPUs (Intel Xeon)."]}}